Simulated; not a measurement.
{"formula": "ZrPt5Al", "space_group": "P4/mmm", "property": "Bader charges", "method": {"name": "r²SCAN, with Bader's analysis of the density", "program": "our DFT code", "known_error": "In our tests on over 100 crystals, our DFT code's and VASP's mean charges of an element differed by 0.01 e in the median, and by about 0.3 e at most, in perchlorates, where our DFT code's match a calculation with all the electrons."}, "notes": ["Sites are numbered by element in the order of the structure's list, and are given only where an element's atoms differ by 0.05 e or more.", "A Bader charge is not an oxidation state: in a salt it's usually smaller, and in an alloy it also counts how the atoms share the space.", "Our own script averages the atoms' charges, and gives any maximum of the density on a bond between two like atoms of a non-metal or metalloid to those atoms.", "Electrons between the atoms, as in an electride, count as an atom's unless the density has a maximum there.", "The values leave out spin–orbit coupling."], "structure": {"cell": {"a": 4.004, "c": 7.091}, "sites": [["Zr", "1a", 0, 0, 0], ["Pt", "1c", 0.5, 0.5, 0], ["Pt", "4i", 0, 0.5, 0.2848], ["Al", "1d", 0.5, 0.5, 0.5]], "relaxed_in": "r²SCAN", "starting_structure": "a calculated one from the Alexandria database"}, "values": {"mean_charges_e": {"Zr": 1.96, "Pt": -0.84, "Al": 2.22}, "charges_of_unlike_sites_e": {"Pt1": -0.61, "Pt2": -0.89}, "mean_basin_volumes_Å3": {"Zr": 11.4, "Pt": 19.6, "Al": 4.4}}, "ground_state": {"method": "r²SCAN", "program": "our DFT code", "energy_above_hull_meV_per_atom": 13, "magnetic_order": "none"}, "run_times": {"this_property": ["Our DFT code, r²SCAN single point with Bader charges (7 atoms, 720 k-points): 41 s on 4 vCPUs (Intel Xeon)."]}}